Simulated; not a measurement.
{"formula": "Mg2Ag7ZnSb2", "space_group": "Cmmm", "property": "optical response and colour of a metal", "method": {"name": "r²SCAN", "program": "dft", "known_error": "In our tests on 21 metals, its reflectance near 633 nm missed the measured one by 4 percentage points in the median, but by 19 to 28 in copper, TiN and AuAl₂, and in an earlier test by 38 in VN."}, "notes": ["The spectrum is that of independent particles, without local fields or spin–orbit coupling. The free electrons' damping isn't calculated, but taken as 0.1 eV. The transitions between bands are smeared by 0.1 eV, and their lifetimes, which would smooth peaks and dips, are left out.", "A reflectance is a flat surface's at normal incidence, and the colour is that of its mirror reflection in daylight. They and ε are means over polarisations. The film is free-standing and has that mean ε, and the sunlight is AM1.5G. The sphere is far smaller than the wavelength, and a value for a range is a mean over photon energy. The dip is the lowest clear local minimum from 390 to 750 nm, and its place is only rough.", "r²SCAN puts the filled d bands of Ag too high, so any transitions from them begin too low, in a true metal by some tenths of an eV.", "The lowest plasmon is taken as the first energy at which ε₁ rises through zero with an ε₂ under 2, or under 5 if that zero is sharp. The strongest peak of energy loss can lie far higher. Over 8 eV ε₁ often grazes zero, so the plasmon can be many eV wide, and another zero could have counted. Its energy hasn't been tested against measurement."], "values": {"unscreened_plasma_energy_of_free_electrons_eV": 4.69, "least_unscreened_plasma_energy_over_polarisations_eV": 4.48, "polarisation_of_plasmon_and_onset": "none, as they are those of the mean ε", "lowest_plasmon_eV": 10.63, "interband_onset_eV": null, "reflectance_percent": {"450 nm": 52, "550 nm": 57, "633 nm": 62, "650 nm": 63}, "permittivity_at_633_nm": {"ε1": -8.0, "ε2": 18}, "dip_in_reflectance": {"wavelength_nm": 460, "reflectance_percent": 51}, "interband_ε2": {"0.5 eV": 60, "0.75 eV": 45, "1 eV": 37, "1.25 eV": 29, "1.5 eV": 26, "2 eV": 17, "3 eV": 13, "5 eV": 4.7}, "plasmonic_quality_−ε1/ε2_at_633_nm": 0.44, "colour_CIELAB": {"L*": 80, "a*": 2, "b*": 5, "C*": 5}, "sunlight_absorbed_by_an_opaque_piece_percent": 37, "daylight_through_a_10_nm_film_percent": 27, "width_of_hyperbolic_range_eV": 0.0, "absorption_of_a_small_sphere_in_water_um2_per_um3": {"400 to 700 nm": 17, "700 to 1350 nm": 5.0}, "mean_interband_ε2_from_800_to_2500_nm": 38}, "structure": {"cell": {"a": 5.872, "b": 6.016, "c": 13.094}, "sites": [["Mg", "4k", 0, 0, 0.3103], ["Ag", "2a", 0, 0, 0], ["Ag", "4h", 0.2421, 0, 0.5], ["Ag", "8m", 0.25, 0.25, 0.1468], ["Zn", "2b", 0.5, 0, 0], ["Sb", "4l", 0, 0.5, 0.3116]], "relaxed_in": "r²SCAN", "starting_structure": "a calculated one from the Alexandria database"}, "ground_state": {"method": "r²SCAN", "program": "dft", "energy_above_hull_meV_per_atom": 103, "magnetic_order": "none"}, "notes_on_the_results": {"notes": ["The free electrons' plasma energy is 4.69 eV (4.6 along a, 4.5 along b and 4.9 along c). With the transitions between bands, the lowest plasmon lies at 10.63 eV, where the mean ε₁ rises through zero and ε₂, with the free electrons' part, is 1.3.", "The mean ε₂ of the transitions between bands is already over 1 at 0.3 eV, the lowest energy that is looked at, so no onset is given. A clear window, in which it stays under 1 just above the plasmon, is looked for only where the plasmon lies under 5 eV.", "At 633 nm, depending on the polarisation, it reflects 58% along a, 61% along b and 67% along c, a contrast of 8 points by the unrounded values.", "The absorption of a small sphere of it in water has no strong, clear peak between 0.5 and 5 eV, but rises to 114 μm² per μm³ by 5 eV. The sphere's plasmon needs ε₁ near −3.5 and a small ε₂.", "From 2.64 eV to 2.88 eV, ε₁ is negative for one polarisation and positive for another. But to count as hyperbolic it has to be larger in size than ε₂ in both, and no such range is 0.05 eV wide. Within that stretch it comes nearest at 2.72 eV, where ε is −1.3 + 13i along a, 0.32 + 12i along b and −7.5 + 14i along c."]}, "run_times": {"this_property": ["r²SCAN single point with independent-particle optics (12 atoms, 256 k-points, 128-point k-mesh for the optics, 166 bands, k·p interpolation between the k-points): 2.5 min on 4 vCPUs (Intel Xeon)."]}}